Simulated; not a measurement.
{"formula": "Li3Al2CrO6", "space_group": "C2/m", "property": "altermagnetism and spin splitting", "method": {"name": "r²SCAN+U (U = 1 eV on Cr)", "program": "dft", "known_error": "Its classing of a given order agreed with a second analysis for all 137 antiferromagnets in our tests, so it is as sure as the calculated order and structure."}, "notes": ["These values belong to the calculated collinear order, which may well not be the real one, and another order would have others.", "The remaining notes are on the crystal's structure and ground state.", "In our tests on oxides, the gap in r²SCAN with a U missed measured ones by 0.5 eV on average, and was about as often too wide as too narrow.", "r²SCAN+U can choose the wrong magnetic order, or give one to a crystal that really has none."], "structure": {"cell": {"a": 4.916, "b": 8.518, "c": 5.014, "beta": 109.07}, "sites": [["Li", "2a", 0, 0, 0], ["Li", "4g", 0, 0.3327, 0], ["Al", "4h", 0, 0.1667, 0.5], ["Cr", "2d", 0, 0.5, 0.5], ["O", "4i", 0.2282, 0, 0.719], ["O", "8j", 0.2451, 0.3277, 0.718]], "relaxed_in": "r²SCAN+U (U = 1 eV on Cr)", "starting_structure": "a calculated one from the Materials Project"}, "values": {"is_altermagnet": false, "largest_spin_moment_within_a_sphere_μB": 2.42}, "ground_state": {"method": "r²SCAN+U", "program": "dft", "energy_above_hull_meV_per_atom": 6, "magnetic_order": "antiferromagnetic"}, "notes_on_the_results": {"notes": ["In the calculated order, spins are opposed in 2/3 of the Cr–Cr pairs at 4.92 Å and in all at 5.01 Å. The real crystal's pattern can be another.", "It isn't an altermagnet, since a translation takes one spin's atoms to the other's, which makes the two spins' bands the same at every k-point. None of the orders that were searched is one."]}}